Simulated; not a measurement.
{"series": "Ions by the loss of vtms from M(vtms)(CO)4, in the gas", "what_changes": "the central atom, M", "about": "These values are gathered from the members' own records, and the series may have further members that aren't given here. A pair of members is compared in the methods that have both. The methods disagree on it if two put it in opposite orders, each by more than any stated margin, and it's otherwise too close to tell if one is within that margin. Signs are counted likewise. A percentage is null where the mean size is within the margin. Agreement between methods doesn't show that they're right.", "quantities": [{"quantity": "the threshold at 0 K of dissociative ionisation, in eV", "methods_and_checks": ["A threshold is the least energy that an electron has to bring for the parts at rest, with no barrier or resonance calculated, and a negative one means that the step gives out energy. Single points in PySCF, in a triple-zeta basis with diffuse functions (quadruple zeta for CCSD(T)), on ωB97X-D3(BJ) structures, with a shared spin–orbit shift and, unless the value is vertical, zero-point energy. A member may never have been made. Each ion has the lowest form that any start reached. Other isomers weren't searched for, and may lie lower. The check that follows covers only the members that are marked as within it. On 16 measured thresholds of dissociative ionisation (of halomethanes, three hydrides and three carbonyls), ωB97M-V is off by a mean of 0.25 eV (2.1%), which passes the limit of 3% that was set beforehand, as do its trends."], "members": [{"member": "e⁻ + W(vtms)(CO)4 → W(CO)4⁺ + SiMe3(vinyl) + 2 e⁻", "note": "W(vtms)(CO)4 has 1 further W–H contact at a bonding distance (2.14 Å). ωB97M-V lies 0.38 eV outside the other functionals' range for this value, so the main value is unsure. In smaller compounds of transition metals where it did so, CCSD(T) usually lay towards the others.", "ωB97M-V": 9.95, "PBE0-D3(BJ)": 10.33, "r²SCAN-D4": 10.41, "B2GP-PLYP-D3(BJ)": 10.55}, {"member": "e⁻ + Ru(vtms)(CO)4 → Ru(CO)4⁺ + SiMe3(vinyl) + 2 e⁻", "note": "ωB97M-V lies 0.31 eV outside the other functionals' range for this value, so the main value is unsure. In smaller compounds of transition metals where it did so, CCSD(T) usually lay towards the others.", "ωB97M-V": 8.45, "PBE0-D3(BJ)": 8.76, "r²SCAN-D4": 9.01, "B2GP-PLYP-D3(BJ)": 9.17}], "agreement": {"margin": 0.05, "all methods": {"on_each_member's_sign": {"agree": 2, "disagree": 0}, "on_each_pair's_order": {"agree": 1, "disagree": 0}}, "PBE0-D3(BJ) against ωB97M-V": {"on_each_member's_sign": {"agree": 2, "disagree": 0}, "on_each_pair's_order": {"agree": 1, "disagree": 0}, "mean_difference": 0.345, "mean_absolute_difference_as_percent_of_the_mean_size": 3.8, "mean_absolute_difference_in_changes_between_members_as_percent_of_their_mean_size": 4.7}, "r²SCAN-D4 against ωB97M-V": {"on_each_member's_sign": {"agree": 2, "disagree": 0}, "on_each_pair's_order": {"agree": 1, "disagree": 0}, "mean_difference": 0.51, "mean_absolute_difference_as_percent_of_the_mean_size": 5.5, "mean_absolute_difference_in_changes_between_members_as_percent_of_their_mean_size": 6.7}, "B2GP-PLYP-D3(BJ) against ωB97M-V": {"on_each_member's_sign": {"agree": 2, "disagree": 0}, "on_each_pair's_order": {"agree": 1, "disagree": 0}, "mean_difference": 0.66, "mean_absolute_difference_as_percent_of_the_mean_size": 7.2, "mean_absolute_difference_in_changes_between_members_as_percent_of_their_mean_size": 8.0}}}, {"quantity": "the threshold at 0 K of dissociative attachment, with the electron on what remains, in eV", "methods_and_checks": ["A threshold is the least energy that an electron has to bring for the parts at rest, with no barrier or resonance calculated, and a negative one means that the step gives out energy. Single points in PySCF, in a triple-zeta basis with diffuse functions (quadruple zeta for CCSD(T)), on ωB97X-D3(BJ) structures, with a shared spin–orbit shift and, unless the value is vertical, zero-point energy. A member may never have been made. Each ion has the lowest form that any start reached. Other isomers weren't searched for, and may lie lower. Thresholds of attachment aren't checked against measurements."], "members": [{"member": "e⁻ + W(vtms)(CO)4 → W(CO)4⁻ + SiMe3(vinyl)", "note": "W(vtms)(CO)4 has 1 further W–H contact at a bonding distance (2.14 Å).", "ωB97M-V": 0.26, "PBE0-D3(BJ)": 0.07, "r²SCAN-D4": -0.11, "B2GP-PLYP-D3(BJ)": 0.26}, {"member": "e⁻ + Ru(vtms)(CO)4 → Ru(CO)4⁻ + SiMe3(vinyl)", "ωB97M-V": -0.39, "PBE0-D3(BJ)": -0.64, "r²SCAN-D4": -0.83, "B2GP-PLYP-D3(BJ)": -0.58}], "agreement": {"margin": 0.05, "all methods": {"on_each_member's_sign": {"agree": 1, "disagree": 1}, "on_each_pair's_order": {"agree": 1, "disagree": 0}}, "PBE0-D3(BJ) against ωB97M-V": {"on_each_member's_sign": {"agree": 2, "disagree": 0}, "on_each_pair's_order": {"agree": 1, "disagree": 0}, "mean_difference": -0.22, "mean_absolute_difference_as_percent_of_the_mean_size": 67.7, "mean_absolute_difference_in_changes_between_members_as_percent_of_their_mean_size": 9.2}, "r²SCAN-D4 against ωB97M-V": {"on_each_member's_sign": {"agree": 1, "disagree": 1}, "on_each_pair's_order": {"agree": 1, "disagree": 0}, "mean_difference": -0.405, "mean_absolute_difference_as_percent_of_the_mean_size": 124.6, "mean_absolute_difference_in_changes_between_members_as_percent_of_their_mean_size": 10.8}, "B2GP-PLYP-D3(BJ) against ωB97M-V": {"on_each_member's_sign": {"agree": 2, "disagree": 0}, "on_each_pair's_order": {"agree": 1, "disagree": 0}, "mean_difference": -0.095, "mean_absolute_difference_as_percent_of_the_mean_size": 29.2, "mean_absolute_difference_in_changes_between_members_as_percent_of_their_mean_size": 29.2}}}]}